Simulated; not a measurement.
{"formula": "Np2S3", "space_group": "Pnma", "property": "a calculation that gave no result", "of": {"calculation": "small strains"}, "method": {"name": "small strains, for the crystal as relaxed in r²SCAN", "program": "The DFT code for the ground state"}, "notes": ["The remaining notes are on the crystal's structure and ground state.", "A partly filled 5f shell has several states in r²SCAN, and a calculation can end in one that is up to 0.1 eV per atom above the lowest, with another gap and another ranking of the magnetic orders.", "The ground state's moments on neptunium are the spins alone, without the orbital moments that spin–orbit coupling brings. The real moments on neptunium, and their order, may be quite different, or they may vanish.", "r²SCAN puts the filled 5f levels of neptunium too high and the empty ones too low, which can close a gap, and then makes its magnetic order unreliable.", "r²SCAN can give a metal moments that are too large, or that the real one lacks, and can choose the wrong order."], "caution": "The crystal's structure or ground state is in some doubt; see the notes after the results.", "structure": {"cell": {"a": 10.955, "b": 3.982, "c": 10.58}, "sites": [["Np", "4c", 0.0077, 0.25, 0.1863], ["Np", "4c", 0.192, 0.25, 0.5084], ["S", "4c", 0.1228, 0.25, 0.9467], ["S", "4c", 0.2713, 0.25, 0.2021], ["S", "4c", 0.4516, 0.25, 0.8715]], "relaxed_in": "r²SCAN", "starting_structure": "a calculated one from the Materials Project"}, "ground_state": {"method": "r²SCAN", "program": "dft", "energy_above_hull_meV_per_atom": 0, "magnetic_order": "ferromagnetic"}, "notes_on_the_results": {"notes": ["A strained cell's electrons did not reach self-consistency.", "The remaining notes are on the crystal's structure and ground state.", "The ground state's bands, in r²SCAN, touch or overlap only slightly, and that functional can close a real gap.", "Spin–orbit coupling takes the ground state's density of states at the Fermi level from 0.04 to 0.19 per eV per atom."]}, "run_times": {"this_calculation": ["r²SCAN relaxation in a fixed cell for the elastic constants, with its SCF unconverged, 9 runs (20 atoms, 576 k-points, spin-polarised): 11 to 74 min each on 16 vCPUs, summing to 4.8 h.", "r²SCAN relaxation in a fixed cell for the elastic constants, 2 runs (20 atoms, 576 k-points, spin-polarised, 5 steps): 34 to 75 min each on 16 vCPUs.", "Together these used 105 vCPU-hours."]}}